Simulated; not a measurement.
{"stack": "SiO₂ on 3C-SiC(001)", "model": "The clean cell has 270 atoms and is 11.1 × 11.1 Å in the plane. It repeats 14 Å of 3C-SiC and 11 Å of amorphous SiO₂, with no vacuum. In the plane the 3C-SiC has r²SCAN's lattice constant (a = 4.357 Å). The film is one small, fully bonded network of about 2.2 g/cm³, which stands in for the glass. Interface 1 has 24 Si–O bonds to the film. Interface 2 has 25 Si–O bonds to the film. The cell is one of 48 networks that were annealed by switching bonds under a model of springs, with four H atoms on chosen sorts of site. The learned potential PET-MAD relaxed the lowest, and r²SCAN chose among eight for a low energy, a clean gap, a small field in the channel and a usual density. The cell was aged until 47 anneals and pushes with PET-MAD proposed nothing that r²SCAN put 0.01 eV lower. r²SCAN then relaxed its atoms and its period. A real interface has many local structures, and this is only one.", "method": "Plane-wave PAW DFT, with waves that fade out about a cutoff of 510 eV and end at 561, the one k-point (¼, ¼, ¼) and 0.01 eV of Gaussian smearing. The meta-GGA r²SCAN and the screened hybrid HSE06 each relaxed all the atoms, at a fixed lattice. A layer's band edges are calculated apart, in the same functional on a k-mesh, and lined up by the potential at its inner atoms. They are the bulk material's, and lack a thin layer's confinement, though a monolayer's are those of the lone sheet. A crystal's have r²SCAN's shift from spin–orbit coupling, which nothing else has, and a glass's lie in the tails of its bands. The edges of 3C-SiC are its own crystal's, unstrained, over the whole zone and with r²SCAN's shift from spin–orbit coupling. The edges of amorphous SiO₂ are the mean highest filled and lowest empty levels of 6 bulk cells of about 110 atoms, less any on an atom that lacks a bond. They lie in its bands' tails, lack spin–orbit coupling, and in HSE06 scatter by 0.03 and 0.02 eV. Learned potentials quenched those cells, which were picked from more for a low energy and a wide gap, and DFT relaxed them.", "known_errors": "Against 36 measured valence offsets at insulators, HSE06 was 0.73 eV off on average (36% of their size), mostly too low. That missed our marks, but beat predicting no change between like cases. Against 21 measured barriers for electrons, counted from either edge of the channel, HSE06 was 0.62 eV off on average (19% of their size). That missed our marks, but beat predicting no change between like cases. Laboratories differ by over 1 eV on several of these pairs, and many samples have an interlayer that these stacks lack. This stack's HSE06 barrier for electrons from the valence edge of 3C-SiC into amorphous SiO₂, as a mean over its interfaces, is 0.64 eV (11%) under one laboratory's measurement. So small an interface with a glass has a dipole of its own: over the unstrained models of SiO₂ on Si(001), HSE06's barrier for holes runs from 3.4 to 4.1 eV, a range of 18%. G₀W₀'s edges aren't shown to be better than the hybrids'. It has no vertex terms or vibrations, its gap of Si is 1.41 eV, or 26% over the 1.12 measured at room temperature, and a start from r²SCAN made seven crystals' gaps 6 to 15% narrower.", "band_offsets": [{"at": "interface 1, 3C-SiC(001) under SiO₂", "from": "3C-SiC", "into": "amorphous SiO₂", "barrier for holes, eV": {"HSE06": 2.13, "HISS": 2.45, "TASK": 1.98, "r²SCAN": 1.73}, "barrier for electrons, eV": {"HSE06": 3.12, "HISS": 3.34, "TASK": 4.53, "r²SCAN": 2.92}}, {"at": "interface 2, 3C-SiC(001) under SiO₂", "from": "3C-SiC", "into": "amorphous SiO₂", "barrier for holes, eV": {"HSE06": 2.1, "HISS": 2.42, "TASK": 1.92, "r²SCAN": 1.69}, "barrier for electrons, eV": {"HSE06": 3.15, "HISS": 3.37, "TASK": 4.58, "r²SCAN": 2.95}}], "layers": [{"material": "3C-SiC", "heights_angstrom": [0.0, 14.4], "bulk_gap_eV": {"HSE06": 2.22, "HISS": 2.75, "TASK": 1.99, "r²SCAN": 1.72}, "the edges' shifts by G₀W₀ from HSE06, in the bulk crystal, eV": {"valence": -0.69, "conduction": -0.1}, "HSE06's slope of an electron's energy along z, eV/nm, by a fit that is drawn towards zero where the sites scatter": -0.02}, {"material": "amorphous SiO₂", "heights_angstrom": [14.4, 25.8], "bulk_gap_eV": {"HSE06": 7.47, "HISS": 8.54, "TASK": 8.5, "r²SCAN": 6.36}, "HSE06's slope of an electron's energy along z, eV/nm, by a fit that is drawn towards zero where the sites scatter": 0.05}], "this_cell's_own_gap_at_its_k_point_eV": {"HSE06": 3.17, "HISS": 3.71, "TASK": 2.97, "r²SCAN": 2.61}, "structure_in_HSE06": {"lattice_angstrom": [[11.107, 0.0, 0.0], [0.0, 11.107, 0.0], [-0.111, 0.016, 25.753]], "symbols": ["Si", "Si", "Si", "Si", "Si", "Si", "Si", "Si", "Si", "Si", "Si", "Si", "Si", "C", "C", "C", "C", "C", "C", "C", "C", "C", "C", "C", "C", "C", "Si", "Si", "Si", "Si", "Si", "Si", "Si", "Si", "Si", "Si", "Si", "Si", "Si", "C", "C", "C", "C", "C", "C", "C", "C", "C", "C", "C", "C", "C", "Si", "Si", "Si", "Si", "Si", "Si", "Si", "Si", "Si", "Si", "Si", "Si", "Si", "C", "C", "C", "C", "C", "C", "C", "C", "C", "C", "C", "C", "C", "Si", "Si", "Si", "Si", "Si", "Si", "Si", "Si", "Si", "Si", "Si", "Si", "Si", "C", "C", "C", "C", "C", "C", "C", "C", "C", "C", "C", "C", "C", "Si", "Si", "Si", "Si", "Si", "Si", "Si", "Si", "Si", "Si", "Si", "Si", "Si", "C", "C", "C", "C", "C", "C", "C", "C", "C", "C", "C", "C", "C", "Si", "Si", "Si", "Si", "Si", "Si", "Si", "Si", "Si", "Si", "Si", "Si", "Si", "C", "C", "C", "C", "C", "C", "C", "C", "C", "C", "C", "C", "C", "Si", "Si", "Si", "Si", "Si", "Si", "Si", "Si", "Si", "Si", "Si", "Si", "Si", "H", "H", "H", "O", "H", "Si", "Si", "Si", "Si", "Si", "Si", "Si", "Si", "Si", "Si", "Si", "Si", "Si", "Si", "Si", "Si", "Si", "Si", "Si", "Si", "Si", "Si", "Si", "Si", "O", "O", "O", "O", "O", "O", "O", "O", "O", "O", "O", "O", "O", "O", "O", "O", "O", "O", "O", "O", "O", "O", "O", "O", "O", "O", "O", "O", "O", "O", "O", "O", "O", "O", "O", "O", "O", "O", "O", "O", "O", "O", "O", "O", "O", "O", "O", "O", "O", "O", "O", "O", "O", "O", "O", "O", "O", "O", "O", "O", "O", "O", "O", "O", "O", "O", "O", "O", "O", "O", "O", "O"], "positions_angstrom": [[10.99, 0.11, 0.84], [2.71, 1.55, 0.69], [0.57, 4.38, 0.51], [3.51, 5.71, 0.51], [1.48, 8.86, 0.78], [4.19, 10.29, 0.92], [6.67, 1.0, 0.78], [5.16, 3.35, 0.85], [7.89, 4.88, 0.57], [5.77, 7.92, 0.62], [8.61, 9.25, 0.62], [9.39, 2.44, 0.84], [10.23, 6.85, 0.85], [0.4, 7.76, 1.83], [1.27, 0.94, 1.78], [3.82, 2.52, 1.84], [2.07, 5.06, 1.58], [4.61, 6.84, 1.63], [2.87, 9.44, 1.88], [5.5, 0.04, 1.9], [8.04, 1.68, 1.87], [6.47, 4.3, 1.75], [8.92, 5.93, 1.78], [7.2, 8.56, 1.69], [9.7, 10.26, 1.8], [10.65, 3.43, 1.78], [0.42, 2.19, 2.88], [1.27, 6.4, 2.79], [2.92, 3.84, 2.81], [2.07, 10.74, 2.94], [3.76, 8.09, 2.83], [4.66, 1.3, 2.97], [5.53, 5.58, 2.78], [7.25, 3.01, 2.91], [6.38, 9.83, 2.87], [8.03, 7.25, 2.81], [8.88, 0.41, 2.92], [9.79, 4.69, 2.89], [10.6, 9.0, 2.91], [11.08, 5.57, 3.92], [0.78, 9.86, 3.98], [1.67, 3.03, 3.97], [3.36, 0.45, 4.02], [2.52, 7.23, 3.93], [4.23, 4.72, 3.88], [5.07, 8.96, 3.92], [5.95, 2.17, 4.0], [6.77, 6.43, 3.92], [8.52, 3.86, 3.99], [7.63, 10.66, 4.0], [9.31, 8.11, 3.94], [10.21, 1.3, 3.94], [11.05, 0.03, 5.06], [2.51, 1.74, 5.07], [0.81, 4.3, 5.04], [3.38, 5.98, 5.01], [1.65, 8.54, 5.02], [4.22, 10.24, 5.04], [6.79, 0.86, 5.06], [5.07, 3.45, 5.03], [7.64, 5.15, 5.03], [5.92, 7.69, 5.03], [8.48, 9.39, 5.06], [9.36, 2.57, 5.05], [10.2, 6.84, 5.01], [0.37, 7.7, 6.1], [1.22, 0.88, 6.14], [3.8, 2.59, 6.14], [2.09, 5.14, 6.12], [4.64, 6.84, 6.11], [2.93, 9.4, 6.12], [5.5, 11.11, 6.13], [8.08, 1.71, 6.13], [6.35, 4.3, 6.11], [8.92, 6.0, 6.12], [7.2, 8.54, 6.13], [9.77, 10.26, 6.12], [10.64, 3.44, 6.14], [0.38, 2.15, 7.23], [1.23, 6.42, 7.2], [2.94, 3.87, 7.22], [2.08, 10.69, 7.21], [3.78, 8.12, 7.2], [4.65, 1.29, 7.21], [5.5, 5.57, 7.2], [7.21, 3.01, 7.19], [6.36, 9.83, 7.22], [8.07, 7.27, 7.22], [8.93, 0.43, 7.21], [9.78, 4.72, 7.22], [10.64, 8.98, 7.2], [11.06, 5.58, 8.3], [0.79, 9.84, 8.3], [1.66, 3.02, 8.32], [3.35, 0.44, 8.3], [2.49, 7.29, 8.29], [4.22, 4.72, 8.29], [5.06, 8.98, 8.3], [5.94, 2.15, 8.28], [6.78, 6.41, 8.29], [8.49, 3.85, 8.29], [7.66, 10.68, 8.29], [9.37, 8.13, 8.3], [10.2, 1.28, 8.3], [11.04, 11.11, 9.4], [2.51, 1.73, 9.4], [0.8, 4.3, 9.4], [3.34, 6.01, 9.36], [1.64, 8.56, 9.39], [4.21, 10.26, 9.38], [6.81, 0.87, 9.36], [5.08, 3.44, 9.36], [7.63, 5.12, 9.37], [5.92, 7.69, 9.37], [8.53, 9.41, 9.39], [9.35, 2.55, 9.38], [10.22, 6.86, 9.4], [0.38, 7.74, 10.53], [1.19, 0.87, 10.48], [3.82, 2.61, 10.45], [2.07, 5.19, 10.48], [4.61, 6.85, 10.44], [2.9, 9.41, 10.49], [5.52, 0.02, 10.41], [8.09, 1.69, 10.48], [6.35, 4.26, 10.47], [8.92, 5.98, 10.42], [7.24, 8.53, 10.42], [9.79, 10.26, 10.54], [10.62, 3.41, 10.46], [0.36, 2.15, 11.58], [1.22, 6.45, 11.63], [2.95, 3.92, 11.53], [2.05, 10.72, 11.56], [3.76, 8.11, 11.55], [4.69, 1.31, 11.49], [5.47, 5.57, 11.5], [7.23, 2.95, 11.55], [6.38, 9.83, 11.44], [8.09, 7.25, 11.51], [8.94, 0.43, 11.65], [9.74, 4.69, 11.49], [10.64, 8.99, 11.69], [10.99, 5.54, 12.57], [0.8, 9.92, 12.82], [1.7, 3.02, 12.55], [3.4, 0.49, 12.51], [2.5, 7.29, 12.81], [4.2, 4.77, 12.67], [5.1, 9.0, 12.48], [5.98, 2.09, 12.67], [6.77, 6.41, 12.52], [8.47, 3.85, 12.6], [7.62, 10.62, 12.61], [9.35, 8.04, 12.72], [10.18, 1.34, 12.83], [0.2, 0.28, 13.95], [2.67, 1.82, 13.58], [0.78, 4.27, 13.57], [3.61, 6.14, 13.88], [1.86, 8.77, 13.86], [4.24, 10.29, 13.49], [6.63, 0.62, 13.71], [5.08, 3.43, 13.64], [7.48, 5.08, 13.6], [5.98, 7.76, 13.52], [8.36, 9.28, 13.73], [9.43, 2.8, 13.83], [9.95, 6.56, 13.76], [9.21, 9.78, 14.79], [1.71, 4.9, 14.46], [7.17, 0.22, -0.31], [5.96, 9.57, 17.91], [5.93, 9.59, 16.95], [5.92, 9.73, 21.27], [1.53, 6.77, 21.46], [6.68, 8.35, 18.68], [5.23, 5.65, 18.65], [2.67, 5.57, 16.9], [3.01, 9.12, 21.87], [10.56, 0.76, 16.92], [10.61, 10.47, 19.61], [3.3, 2.18, 19.73], [1.46, 2.8, 23.87], [7.12, 6.73, 23.91], [5.92, 5.02, 21.7], [0.45, 7.49, 16.2], [7.87, 9.39, 23.38], [6.09, 2.76, 18.41], [2.38, 7.37, 23.99], [10.55, 5.09, 19.72], [7.89, 1.69, 16.19], [3.2, 4.36, 21.8], [8.25, 0.28, 21.2], [1.59, 0.56, 21.75], [1.18, 3.11, 17.85], [9.78, 7.87, 18.57], [8.18, 3.2, 20.73], [2.88, 5.9, 21.48], [2.86, 1.17, 20.92], [1.13, 7.0, 23.02], [6.31, 6.26, 22.62], [10.06, 1.27, 25.77], [2.15, 10.35, 22.48], [6.09, 6.92, 18.19], [0.21, 2.18, 16.97], [7.19, 4.05, 21.66], [5.77, 2.22, 25.74], [8.99, 1.06, 17.18], [3.45, 8.18, 23.1], [4.87, 7.04, 14.41], [3.14, 3.65, 20.36], [7.09, 8.5, 14.44], [6.67, 0.02, 20.9], [1.46, 6.63, 17.11], [6.34, 9.46, 22.82], [1.96, 8.23, 25.24], [2.14, 3.83, 22.85], [5.74, 4.28, 17.99], [9.11, 10.99, 19.9], [1.17, 8.59, 15.3], [4.34, 4.5, 25.75], [8.26, 8.33, 18.41], [10.85, 6.59, 15.08], [3.22, 5.71, 15.4], [10.75, 3.52, 14.43], [8.21, 7.8, 23.35], [8.51, 3.56, 25.73], [7.52, 0.63, 15.05], [10.88, 5.77, 25.72], [2.46, 2.37, 25.05], [6.28, 4.28, 14.41], [3.72, 5.86, 18.09], [10.67, 0.07, 15.45], [0.52, 10.07, 25.78], [4.8, 2.04, 19.11], [8.56, 2.8, 15.22], [8.08, 9.87, 24.91], [6.07, 7.36, 24.95], [10.47, 8.16, 17.15], [7.38, 2.79, 19.39], [4.83, 9.21, 25.8], [0.33, 4.08, 18.83], [1.01, 1.56, 22.91], [9.36, 8.01, 25.79], [2.17, 2.07, 18.6], [8.63, 5.85, 14.44], [7.71, 5.58, 24.85], [3.18, 9.54, 14.41], [6.58, 2.07, 17.03], [0.4, 3.59, 24.82], [0.38, 5.93, 20.75], [9.46, 4.14, 20.44], [3.86, 2.62, 14.41], [-0.05, 10.92, 18.12], [0.45, 0.06, 20.71], [2.05, 8.22, 20.89], [2.98, 6.1, 24.74], [10.54, 8.83, 19.65], [9.83, 6.28, 18.89], [8.71, 10.4, 22.42], [4.31, 9.73, 21.13], [5.32, 11.03, 14.4], [1.55, 1.07, 14.46], [8.56, 1.84, 21.51], [2.09, 4.07, 16.94], [4.69, 4.21, 22.38], [3.33, 0.28, 25.78], [6.46, 8.58, 20.27], [5.43, 5.52, 20.25]]}, "run_times": ["r²SCAN relaxation (270 atoms): 36 s on 16 vCPUs (AMD EPYC).", "r²SCAN single point with a search for lower states in the DFT code (270 atoms): 91 s on 16 vCPUs (AMD EPYC).", "HSE06 relaxation (270 atoms): 219 s on 16 vCPUs (AMD EPYC).", "HSE06 single point with a search for lower states in the DFT code (270 atoms): 30 s on one H200.", "HISS single point with a search for lower states in the DFT code (270 atoms): 49 s on one H200.", "TASK single point with a search for lower states in the DFT code (270 atoms): 91 s on 16 vCPUs (AMD EPYC)."]}